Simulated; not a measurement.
{"formula": "WNi6Pt5", "space_group": "Immm", "property": "relaxed structure and formation energy", "method": {"name": "r²SCAN", "program": "dft", "known_error": "On magnetic metals in our tests, it missed measured formation enthalpies by 0.08 eV per atom and volumes by 2% on average. Its competing phases and elements may have used any of our builds. Put on one zero, their energies agreed within 0.13 meV per atom in nine of ten, but about one magnetic run in fifty ended in another state."}, "notes": ["A learned potential took the relaxation's first steps, and DFT finished it. No distortion of lower symmetry was looked for, except any that an order of spins or orbitals brings, so the crystal may be unstable against one.", "The values with spin–orbit coupling rest on a further run, with no atom moved and the spins started along c. All the others leave it out.", "The hull is built from a list of measured and predicted phases of these elements, in the same method. Most of those were relaxed by a learned potential and then loosely by DFT, which in a few left the potential's cell as it was.", "In our tests the cohesive energies of 22 transition metals missed by 0.4 eV per atom on average, and a compound carries its elements' errors in proportion.", "The states at the Fermi level are averaged over about 0.1 eV.", "A label such as Ni1 counts that element's sites, in the structure's order.", "The formation energy is relative to bcc W, ferromagnetic fcc Ni and fcc Pt.", "Our list of phases has no other structure of this formula, so none was compared."], "caution": "Some of these results are doubtful; see the notes after them.", "values": {"formation_energy_eV_per_atom": -0.121, "energy_above_hull_meV_per_atom": 48, "cohesive_energy_eV_per_atom": 5.48, "band_gap_eV": 0.0, "states_at_fermi_level_per_eV_per_atom": 0.88, "unenhanced_sommerfeld_coefficient_mJ_per_K2_per_mol_of_atoms": 2.06, "density_g_per_cm3": 16.13, "volume_Å3_per_atom": 12.97, "magnetic_order": "ferromagnetic", "kind_of_order_is_decided_in_this_method": true, "net_moment_μB_per_formula_unit": 2.95, "formation_energy_with_spin_orbit_eV_per_atom": -0.117, "band_gap_with_spin_orbit_eV": 0.0, "states_at_fermi_level_with_spin_orbit_per_eV_per_atom": 0.91, "dimensions_of_bonding": 3, "is_polar": false, "nearest_neighbours_Å": {"Ni–Pt": 2.56, "W–Ni": 2.59}, "neighbours": {"W": "8 Ni (4 at 2.59 and 4 at 2.60 Å) and 4 Pt at 2.65 Å [cuboctahedron]", "Ni1": "6 Pt (2 at 2.56, 2 at 2.61 and 2 at 2.62 Å), 2 W at 2.60 Å and 4 Ni at 2.68 Å [cuboctahedron]", "Ni2": "1 W at 2.59 Å, 7 Pt at 2.60 to 2.68 Å and 4 Ni (2 at 2.68 and 2 at 2.73 Å) [cuboctahedron]", "Pt1": "8 Ni (4 at 2.61 and 4 at 2.62 Å) and 4 Pt at 2.69 Å [cuboctahedron]", "Pt2": "8 Ni (2 at 2.61, 4 at 2.62 and 2 at 2.63 Å) and 4 Pt (2 at 2.69 and 2 at 2.75 Å) [cuboctahedron]", "Pt3": "8 Ni (2 at 2.56, 4 at 2.60 and 2 at 2.68 Å), 2 W at 2.65 Å and 2 Pt at 2.75 Å [cuboctahedron]"}, "shortest_distances_of_other_pairs_Å": {"W–W": 3.81}, "lowest_mixture_of_other_formulas": [{"formula": "Ni3Pt", "space_group": "Pm-3m", "share_of_atoms": 0.429, "formation_energy_eV_per_atom": -0.09, "structure_is_from": "the Materials Project"}, {"formula": "WNi5Pt6", "space_group": "Immm", "share_of_atoms": 0.429, "formation_energy_eV_per_atom": -0.189, "structure_is_from": "Alexandria"}, {"formula": "WPt2", "space_group": "Immm", "share_of_atoms": 0.143, "formation_energy_eV_per_atom": -0.348, "structure_is_from": "the Materials Project"}], "energy_above_that_mixture_meV_per_atom": 48}, "structure": {"cell": {"a": 3.809, "b": 7.131, "c": 11.457}, "sites": [["W", "2a", 0, 0, 0], ["Ni", "4h", 0, 0.2526, 0.5], ["Ni", "8l", 0, 0.248, 0.1648], ["Pt", "2d", 0.5, 0, 0.5], ["Pt", "4i", 0, 0, 0.3347], ["Pt", "4j", 0.5, 0, 0.1614]], "relaxed_in": "r²SCAN", "before_relaxation": {"source": "a calculated one from the Alexandria database", "space_group": "Immm", "cell": {"a": 3.833, "b": 7.227, "c": 11.552}, "sites": [["W", "2a", 0, 0, 0], ["Ni", "4h", 0, 0.2543, 0.5], ["Ni", "8l", 0, 0.248, 0.1641], ["Pt", "2d", 0.5, 0, 0.5], ["Pt", "4i", 0, 0, 0.3346], ["Pt", "4j", 0.5, 0, 0.1622]]}}, "notes_on_the_results": {"notes": ["DFT often gives a metal weak moments that the real one lacks, so this one's may not be real."]}, "run_times": {"relaxation_and_ground_state": ["The learned potential PET-OMat, first guess at the structure, which DFT may not use (12 atoms): 11 s on 4 vCPUs (AMD EPYC).", "r²SCAN single point, 10 runs (12 atoms): from 17 s (72 k-points, spin-polarised) to 1.8 min (189 k-points, spin-polarised, light settings) on 4 vCPUs (Intel Xeon), summing to 7.5 min.", "r²SCAN single point, 10 runs (spin-polarised): from 16 s (12 atoms, 288 k-points, light settings) to 1.8 min (24 atoms, 270 k-points) on 16 vCPUs, summing to 7.5 min.", "r²SCAN relaxation, 2 runs (spin-polarised): 19 s (12 atoms, 288 k-points, 6 steps) and 2.2 min (24 atoms, 270 k-points, 5 steps) on 16 vCPUs (Intel Xeon).", "r²SCAN single point with band energies (12 atoms, 540 k-points, bands at 233 k-points, spin-polarised): 55 s on 16 vCPUs (Intel Xeon).", "r²SCAN single point with density of states (12 atoms, 135 k-points, 1,080-point k-mesh for the density of states, spin-polarised): 21 s on 16 vCPUs (Intel Xeon).", "r²SCAN+SOC single point with density of states (12 atoms, 135 k-points, 1,080-point k-mesh for the density of states): 1.9 min on 16 vCPUs (Intel Xeon).", "Together these used 4.0 vCPU-hours."]}}